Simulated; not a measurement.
{"formula": "RhSe2", "space_group": "Pa-3", "property": "relaxed structure and ground state", "method": {"name": "vdW-DF2", "program": "VASP 6.6.1", "in_general": "The crystal is relaxed with density functional theory in VASP, a plane-wave PAW code, using vdW-DF2, a nonlocal van der Waals functional, with spin. DFT starts from a learned potential's guess (PET-MAD or PET-OMat) where that lies near the starting structure, and from the starting structure too where the guess goes far. A few collinear magnetic orders are tried wherever a moment survives, and the relaxation keeps the starting symmetry unless such an order lowers it. All this is at 0 K, for perfectly ordered crystals, without zero-point energy, spin–orbit coupling or a Hubbard U. VASP gives the energies, forces and stresses, and our own optimiser moves the atoms and the cell, with the stress corrected for the finite cutoff."}, "values": {"volume_Å3_per_atom": 21.13, "density_g_per_cm3": 6.83, "formation_energy_eV_per_atom": -0.328, "band_gap_eV": 0.0, "magnetic_order": "none"}, "structure": {"cell": {"a": 6.33}, "sites": [["Rh", "4a", 0, 0, 0], ["Se", "8c", 0.3797, 0.3797, 0.3797]], "relaxed_in": "vdW-DF2", "starting_structure": "a calculated one from the Materials Project", "before_relaxation": {"space_group": "Pa-3", "cell": {"a": 6.05}, "sites": [["Rh", "4a", 0, 0, 0], ["Se", "8c", 0.3773, 0.3773, 0.3773]]}}, "notes_on_the_results": {"notes": ["Relaxed RhSe₂: space group Pa-3, 12 atoms in the primitive cell, 21.13 Å³ per atom, 6.83 g/cm³", "Neighbours: Rh has 6 Se at 2.63 Å [RhSe₆ octahedron, angles 85 to 95°]. Se has 3 Rh at 2.63 Å and 1 Se at 2.64 Å.", "Formation energy: −0.328 eV per atom, from fcc Rh (space group Fm-3m) and trigonal Se (space group P3_121).", "Magnetism: no moments. No lower state came from starting with parallel spins.", "Band gap (vdW-DF2): none, so it is a metal. The density of states at the Fermi level, averaged over about 0.1 eV, is 0.76 per eV per atom."]}, "run_times": {"this_calculation": ["VASP, vdW-DF2 single point, 4 runs (12 atoms): from 31 s (3×3×3 k-mesh, spin-polarised, light settings) to 76 s (5×5×5 k-mesh, spin-polarised, light settings) on 16 vCPUs (AMD EPYC), summing to 3.4 min.", "The learned potential PET-OMat, finite-difference Hessian to precondition DFT's relaxation (12 atoms): 6 s on 4 vCPUs (AMD EPYC).", "VASP, vdW-DF2 relaxation (12 atoms, 5×5×5 k-mesh, 4 steps): 2.1 min on 16 vCPUs (Intel Xeon).", "VASP, vdW-DF2 single point with band energies (12 atoms, 250 k-points, bands at 35 k-points): 1.8 min on 16 vCPUs (AMD EPYC).", "Together these used 1.9 vCPU-hours."]}}